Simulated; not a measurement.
{"formula": "CsMnBr3", "space_group": "P6_3/mmc", "property": "relaxed structure and ground state", "method": {"name": "vdW-DF-cx", "program": "VASP 6.6.1", "in_general": "The crystal is relaxed with density functional theory in VASP, a plane-wave PAW code, using vdW-DF-cx, a nonlocal van der Waals functional, with spin. DFT starts from a learned potential's guess (PET-MAD or PET-OMat) where that lies near the starting structure, and from the starting structure too where the guess goes far. A few collinear magnetic orders are tried wherever a moment survives, and the relaxation keeps the starting symmetry unless such an order lowers it. All this is at 0 K, for perfectly ordered crystals, without zero-point energy, spin–orbit coupling or a Hubbard U. VASP gives the energies, forces and stresses, and our own optimiser moves the atoms and the cell, with the stress corrected for the finite cutoff.", "caveats": ["This functional's exchange is a GGA's, which makes a magnetic insulator's gap far too narrow, or closes it. In our test rev-vdW-DF2 gave NiCl₂ 1.0 eV, where HSE06 gave 4.2."]}, "notes": ["This functional's exchange is a GGA's, which makes a magnetic insulator's gap far too narrow, or closes it. In our test rev-vdW-DF2 gave NiCl₂ 1.0 eV, where HSE06 gave 4.2."], "caution": "Some of these results are doubtful; see the notes after them.", "values": {"volume_Å3_per_atom": 31.27, "density_g_per_cm3": 4.54, "formation_energy_eV_per_atom": -1.28, "band_gap_eV": 2.03, "least_direct_gap_eV": 2.03, "magnetic_order": "antiferromagnetic", "net_spin_moment_μB_per_formula_unit": 0.0, "largest_atomic_spin_moment_μB": 4.33}, "structure": {"cell": {"a": 7.547, "c": 6.341}, "sites": [["Cs", "2c", "1/3", "2/3", 0.25], ["Mn", "2a", 0, 0, 0], ["Br", "6h", 0.8363, 0.6726, 0.25]], "relaxed_in": "vdW-DF-cx", "starting_structure": "a measured one from the Crystallography Open Database", "before_relaxation": {"space_group": "P6_3/mmc", "cell": {"a": 7.618, "c": 6.519}, "sites": [["Cs", "2c", "1/3", "2/3", 0.25], ["Mn", "2a", 0, 0, 0], ["Br", "6h", 0.847, 0.694, 0.25]]}}, "measured": ["Measured at an unlisted temperature: a = 7.618 Å and c = 6.519 Å (Seifert and Dau, Zeitschrift für anorganische und allgemeine Chemie 391, 302, 1972; COD 1532232). The relaxed volume is 4.5% smaller. In the measured cell, the relaxed fractional coordinates put every atom within 0.15 Å of its measured place."], "notes_on_the_results": {"notes": ["Relaxed CsMnBr₃: space group P6_3/mmc, 10 atoms in the primitive cell, 31.27 Å³ per atom, 4.54 g/cm³", "Neighbours: Cs has 12 Br (6 at 3.77 and 6 at 3.87 Å) [CsBr₁₂ anticuboctahedron]. Mn has 6 Br at 2.66 Å [MnBr₆ octahedron]. Br has 2 Mn at 2.66 Å (73° apart) and 4 Cs (2 at 3.77 and 2 at 3.87 Å). The shortest Mn–Mn distance is 3.17 Å.", "Formation energy: −1.280 eV per atom, from bcc Cs (space group Im-3m), antiferromagnetic fcc Mn (space group Fm-3m, not its usual form) and solid Br₂ (space group Cmce).", "Magnetism: antiferromagnetic, with no net moment. Spins are opposed in all of the Mn–Mn pairs at 3.17 Å. The spins form alternating (001) layers, 3.2 Å apart. The moments within atomic spheres, whose radii are about 0.4 of each atom's shortest bond and so grow with it, are Mn ±4.33 μB.", "This is the lowest state found from six collinear starts. On the structure relaxed from parallel spins, rougher runs with fewer k-points give the states these energies in meV per Mn, by the share of Mn–Mn pairs that are opposed: all at 3.21 Å and 2/3 at 7.55 Å, −60; this order (all at 3.21 Å and none at 7.55 Å), −59; half at 3.21 Å and 2/3 at 7.55 Å, −33; half at 3.21 Å and none at 7.55 Å, −31; parallel, 0. With each relaxed and with the full k-points, this state lies 62 meV per Mn below parallel spins. The order that is lowest in the list has no final run to set against this one, so the pattern of the opposed spins is in doubt. The list leaves out further states, from −3.5 up.", "Band gap (vdW-DF-cx): 2.03 eV, direct, at A. The valence bands are as high at a point near k = (0.17, 0, 0.36), to within 0.01 eV. Here k is in the reciprocal axes of the conventional cell."], "on_the_method": {"caveats": ["The order that is lowest in the list has no final run to set against this one, so the pattern of the opposed spins is in doubt."]}}, "run_times": {"this_calculation": ["VASP, vdW-DF-cx single point, 8 runs (10 atoms, spin-polarised): from 52 s (3×3×3 k-mesh, light settings) to 2.0 min (80 k-points) on 16 vCPUs, summing to 11 min.", "VASP, vdW-DF-cx single point, 4 runs (20 atoms, spin-polarised, light settings): from 86 s (18 k-points) to 3.1 min (32 k-points) on 32 vCPUs, summing to 9.2 min.", "The learned potential PET-OMat, finite-difference Hessian to precondition DFT's relaxation, 2 runs (10 atoms): 8 s each on 4 vCPUs (Intel Xeon).", "VASP, vdW-DF-cx relaxation, 2 runs (10 atoms, 3×3×3 k-mesh, spin-polarised): 2.9 min (3 steps) and 4.9 min (4 steps) on 16 vCPUs.", "VASP, vdW-DF-cx single point with band energies (10 atoms, 80 k-points, bands at 107 k-points, spin-polarised): 6.7 min on 16 vCPUs (Intel Xeon).", "Together these used 12 vCPU-hours."]}}